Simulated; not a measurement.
{"formula": "Sr3Pt2Ga9", "space_group": "Immm", "property": "relaxed structure and formation energy", "method": {"name": "r²SCAN", "program": "dft", "known_error": "On alloys and other crystals with few anions or none in our tests, it missed measured formation enthalpies by 0.05 eV per atom and volumes by 1.5% on average. Its competing phases and elements may have used any of our builds. Put on one zero, their energies agreed within 0.13 meV per atom in nine of ten, but about one magnetic run in fifty ended in another state."}, "notes": ["A learned potential took the relaxation's first steps, and DFT finished it. No distortion of lower symmetry was looked for, except any that an order of spins or orbitals brings, so the crystal may be unstable against one.", "The values with spin–orbit coupling rest on a further run, with no atom moved. All the others leave it out.", "The hull is built from a list of measured and predicted phases of these elements, in the same method. Most of those were relaxed by a learned potential and then loosely by DFT, which in a few left the potential's cell as it was.", "In our tests the cohesive energies of 22 transition metals missed by 0.4 eV per atom on average, and a compound carries its elements' errors in proportion.", "The states at the Fermi level are averaged over about 0.1 eV.", "A label such as Sr1 counts that element's sites, in the structure's order.", "The formation energy is relative to fcc Sr (ferromagnetic in r²SCAN, unlike the real metal; the moments lower that metal by about 8 meV per Sr atom), fcc Pt and α-Ga.", "Our list of phases has no other structure of this formula, so none was compared."], "values": {"formation_energy_eV_per_atom": -0.603, "energy_above_hull_meV_per_atom": 91, "cohesive_energy_eV_per_atom": 3.62, "band_gap_eV": 0.0, "states_at_fermi_level_per_eV_per_atom": 0.34, "unenhanced_sommerfeld_coefficient_mJ_per_K2_per_mol_of_atoms": 0.79, "density_g_per_cm3": 7.46, "volume_Å3_per_atom": 20.35, "magnetic_order": "none", "formation_energy_with_spin_orbit_eV_per_atom": -0.594, "band_gap_with_spin_orbit_eV": 0.0, "states_at_fermi_level_with_spin_orbit_per_eV_per_atom": 0.33, "dimensions_of_bonding": 3, "is_polar": false, "nearest_neighbours_Å": {"Pt–Ga": 2.54, "Ga–Ga": 2.71, "Sr–Ga": 3.17}, "neighbours": {"Sr1": "12 Ga (4 at 3.28 and 8 at 3.41 Å), 4 Pt at 3.48 Å and 2 Sr at 4.04 Å", "Sr2": "10 Ga (2 at 3.17, 4 at 3.19 and 4 at 3.23 Å), 2 Pt at 3.36 Å and 1 Sr at 4.04 Å [4 more Ga at 3.73 to 3.83 Å]", "Pt": "8 Ga (2 at 2.54, 4 at 2.67 and 2 at 3.27 Å) and 4 Sr (2 at 3.36 and 2 at 3.48 Å)", "Ga1": "4 Ga at 2.73 Å, 4 Sr at 3.17 Å and 4 Pt at 3.27 Å [distorted cuboctahedron]", "Ga2": "2 Pt at 2.67 Å, 5 Ga (2 at 2.71, 2 at 2.73 and 1 at 3.07 Å) and 3 Sr (2 at 3.23 and 1 at 3.28 Å)", "Ga3": "1 Pt at 2.54 Å, 4 Ga (2 at 2.71, 1 at 2.73 and 1 at 2.86 Å) and 4 Sr (2 at 3.19 and 2 at 3.41 Å)"}, "lowest_mixture_of_other_formulas": [{"formula": "SrPtGa3", "space_group": "Cmcm", "share_of_atoms": 0.714, "formation_energy_eV_per_atom": -0.761, "structure_is_by_analogy": true}, {"formula": "SrGa4", "space_group": "I4/mmm", "share_of_atoms": 0.179, "formation_energy_eV_per_atom": -0.479, "structure_is_from": "the Materials Project"}, {"formula": "SrGa2", "space_group": "P6/mmm", "share_of_atoms": 0.107, "formation_energy_eV_per_atom": -0.602, "structure_is_from": "the Materials Project"}], "energy_above_that_mixture_meV_per_atom": 91}, "structure": {"cell": {"a": 4.36, "b": 10.313, "c": 12.673}, "sites": [["Sr", "2a", 0, 0, 0], ["Sr", "4i", 0, 0, 0.3184], ["Pt", "4h", 0, 0.2369, 0.5], ["Ga", "2d", 0.5, 0, 0.5], ["Ga", "8l", 0, 0.2809, 0.1213], ["Ga", "8l", 0, 0.3613, 0.3268]], "relaxed_in": "r²SCAN", "before_relaxation": {"source": "a calculated one from the Alexandria database", "space_group": "Immm", "cell": {"a": 4.405, "b": 10.393, "c": 12.821}, "sites": [["Sr", "2a", 0, 0, 0], ["Sr", "4i", 0, 0, 0.3194], ["Pt", "4h", 0, 0.2378, 0.5], ["Ga", "2d", 0.5, 0, 0.5], ["Ga", "8l", 0, 0.2811, 0.1212], ["Ga", "8l", 0, 0.3637, 0.3274]]}}, "notes_on_the_results": {"notes": ["No moments survive from a start with parallel spins."]}, "run_times": {"relaxation_and_ground_state": ["The learned potential PET-MAD, first guess at the structure, which DFT may not use (14 atoms): 9 s on 4 vCPUs (AMD EPYC).", "r²SCAN single point, 2 runs (14 atoms): 17 s (135 k-points, light settings) and 23 s (40 k-points, spin-polarised) on 4 vCPUs (Intel Xeon).", "r²SCAN single point, 2 runs (14 atoms): 15 s (324 k-points) and 21 s (135 k-points, spin-polarised, light settings) on 16 vCPUs (Intel Xeon).", "r²SCAN relaxation (14 atoms, 135 k-points, 6 steps): 18 s on 16 vCPUs (Intel Xeon).", "r²SCAN single point with band energies (14 atoms, 160 k-points, bands at 135 k-points): 26 s on 16 vCPUs (Intel Xeon).", "r²SCAN single point with density of states (14 atoms, 81 k-points, 648-point k-mesh for the density of states): 18 s on 16 vCPUs (Intel Xeon).", "r²SCAN+SOC single point with density of states (14 atoms, 81 k-points, 648-point k-mesh for the density of states): 57 s on 16 vCPUs (Intel Xeon).", "Together these used 45 vCPU-minutes."]}}